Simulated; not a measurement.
{"formula": "K2Bi2O5", "space_group": "P1", "property": "orbital make-up of the electronic states", "method": {"name": "r²SCAN, with Löwdin's projections of the states", "program": "our DFT code", "known_error": "In our tests on 61 crystals, our DFT code and VASP agreed within 0.05 eV on a centre and 1 point on a share nine times in ten, but another choice of orbitals often changes a share by 10 to 60% of itself, and typically moves a centre by 0.1 eV, or by 0.3 for an early metal's d and 0.7 for a metal's p."}, "notes": ["Our DFT code projects the states on free atoms' orbitals, made orthogonal by Löwdin's method, and our own script averages over energy, so counts and shares are approximate.", "A shell's centre is the mean energy of the middle 80% of its filled states, over all its element's atoms, and its marks are the means around their 10% and 90% points. Its count includes its share of the bonds, so a formally empty shell has one too.", "What a shell has below the lowest energy that is counted, as in the 2s bands of N, O and F, is left out, so its count can be short.", "Energies are from the valence-band top, and states are counted down to −12 eV, or −17 for K 3p and Bi 6s. A shell may have gaps between its marks, so its centre is a mean and needn't be a level. Weight in a distant band can pull a mark far out, and the centre too.", "The shares of the highest filled and the lowest empty state are means over any states that are degenerate with them. Those within 0.3 eV can differ, since a flatter band nearby can outweigh that state.", "The rest of the states lies in shells that aren't named, such as most elements' outer s, or in no orbital, as between the atoms. Most metals' empty p shells aren't projected on, so their neighbours' counts and shares take in part of that weight.", "These states are calculated without spin–orbit coupling, which would split Bi 6p.", "The remaining notes are on the crystal's structure and ground state.", "The gap in r²SCAN is typically 20 to 30% too narrow, by our tests."], "caution": "The crystal's structure or ground state is in some doubt; see the notes after the results.", "values": {"filled_shells": {"K 3p": {"electrons_per_atom": 6.0, "centre_eV": -11.79, "lower_mark_eV": -12.0, "upper_mark_eV": -11.7}, "Bi 6s": {"electrons_per_atom": 1.3, "centre_eV": -8.41, "lower_mark_eV": -9.5, "upper_mark_eV": -3.9}, "Bi 6p": {"electrons_per_atom": 1.3, "centre_eV": -3.06, "lower_mark_eV": -4.1, "upper_mark_eV": -1.3}, "O 2p": {"electrons_per_atom": 5.0, "centre_eV": -1.65, "lower_mark_eV": -4.3, "upper_mark_eV": -0.5}}, "shares_within_0.3_eV_of_the_valence_band_top_percent": {"O 2p": 80, "Bi 6s": 9, "Bi 6p": 7, "the rest": 4}, "shares_within_0.3_eV_of_the_conduction_band_bottom_percent": {"O 2p": 56, "Bi 6s": 27, "Bi 6p": 6, "the rest": 12}, "shares_of_the_highest_filled_state_percent": {"O 2p": 80, "Bi 6s": 10, "Bi 6p": 7, "the rest": 2}, "shares_of_the_lowest_empty_state_percent": {"O 2p": 54, "Bi 6s": 26, "Bi 6p": 6, "the rest": 15}}, "structure": {"cell": {"a": 5.834, "b": 6.146, "c": 6.22, "alpha": 66.17, "beta": 67.45, "gamma": 62.66}, "sites": [["K", "1a", 0, 0, 0], ["K", "1a", 0.267, 0.2499, 0.2315], ["Bi", "1a", 0.4132, 0.5368, 0.5865], ["Bi", "1a", 0.749, 0.7787, 0.704], ["O", "1a", 0.0378, 0.46, 0.8471], ["O", "1a", 0.0827, 0.8906, 0.4976], ["O", "1a", 0.4567, 0.5979, 0.8764], ["O", "1a", 0.548, 0.0701, 0.8497], ["O", "1a", 0.6808, 0.7893, 0.4015]], "relaxed_in": "r²SCAN", "starting_structure": "a calculated one from the Open Quantum Materials Database"}, "ground_state": {"method": "r²SCAN", "program": "our DFT code", "energy_above_hull_meV_per_atom": 44, "magnetic_order": "none"}, "notes_on_the_results": {"notes": ["The highest energy at which K 3p holds most of the states is −11.60 eV, and the next band begins 1.90 eV above that.", "The remaining notes are on the crystal's structure and ground state.", "Learned potentials relaxed some other structures of this formula and put them higher, and DFT didn't calculate them, so one may still be lower."]}, "run_times": {"this_property": ["Our DFT code, r²SCAN single point with density of states (9 atoms, 5×5×5 k-mesh, 1,210-point k-mesh for the density of states): 96 s on 16 vCPUs (Intel Xeon)."]}}